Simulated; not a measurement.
{"formula": "Pt2Zn", "space_group": "C2/m", "property": "Bader charges", "method": {"name": "r²SCAN, with Bader's analysis of the density", "program": "our DFT code", "known_error": "In our tests on over 100 crystals, our DFT code's and VASP's mean charges of an element differed by 0.01 e in the median, and by about 0.3 e at most, in perchlorates, where our DFT code's match a calculation with all the electrons."}, "notes": ["Sites are numbered by element in the order of the structure's list, and are given only where an element's atoms differ by 0.05 e or more.", "A Bader charge is not an oxidation state: in a salt it's usually smaller, and in an alloy it also counts how the atoms share the space.", "Our own script averages the atoms' charges, and gives any maximum of the density on a bond between two like atoms of a non-metal or metalloid to those atoms.", "Electrons between the atoms, as in an electride, count as an atom's unless the density has a maximum there.", "The values leave out spin–orbit coupling."], "caution": "The crystal's structure or ground state is in some doubt; see the notes after the results.", "structure": {"cell": {"a": 8.483, "b": 3.917, "c": 5.47, "beta": 104.7}, "sites": [["Pt", "2a", 0, 0, 0], ["Pt", "2c", 0, 0, 0.5], ["Pt", "4i", 0.3283, 0, 0.1773], ["Zn", "4i", 0.3397, 0, 0.6764]], "relaxed_in": "r²SCAN", "starting_structure": "a calculated one from the Alexandria database"}, "values": {"mean_charges_e": {"Pt": -0.37, "Zn": 0.73}, "charges_of_unlike_sites_e": {"Pt1": -0.26, "Pt2": -0.42, "Pt3": -0.39}, "mean_basin_volumes_Å3": {"Pt": 16.9, "Zn": 10.1}}, "ground_state": {"method": "r²SCAN", "program": "our DFT code", "energy_above_hull_meV_per_atom": 17, "magnetic_order": "none"}, "notes_on_the_results": {"notes": ["The remaining notes are on the crystal's structure and ground state.", "Another structure of this formula, one built by analogy with a form of Pd₂Zn, in space group Pnma, lies 12 meV per atom below the crystal."]}, "run_times": {"this_property": ["Our DFT code, r²SCAN single point with Bader charges (6 atoms, 972 k-points): 57 s on 4 vCPUs (Intel Xeon)."]}}